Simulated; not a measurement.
{"formula": "Ba2MgWO6", "space_group": "Fm-3m", "property": "relaxed structure and ground state", "method": {"name": "vdW-DF3-opt2", "program": "VASP 6.6.1", "in_general": "The crystal is relaxed with density functional theory in VASP, a plane-wave PAW code, using vdW-DF3-opt2, a nonlocal van der Waals functional, with spin. DFT starts from a learned potential's guess (PET-MAD or PET-OMat) where that lies near the starting structure, and from the starting structure too where the guess goes far. A few collinear magnetic orders are tried wherever a moment survives, and the relaxation keeps the starting symmetry unless such an order lowers it. All this is at 0 K, for perfectly ordered crystals, without zero-point energy, spin–orbit coupling or a Hubbard U. VASP gives the energies, forces and stresses, and our own optimiser moves the atoms and the cell, with the stress corrected for the finite cutoff."}, "values": {"volume_Å3_per_atom": 13.31, "density_g_per_cm3": 7.22, "formation_energy_eV_per_atom": -3.0, "band_gap_eV": 2.89, "least_direct_gap_eV": 2.94, "magnetic_order": "none"}, "structure": {"cell": {"a": 8.104}, "sites": [["Ba", "8c", 0.25, 0.25, 0.25], ["Mg", "4a", 0, 0, 0], ["W", "4b", 0.5, 0.5, 0.5], ["O", "24e", 0.2609, 0, 0]], "relaxed_in": "vdW-DF3-opt2", "starting_structure": "a measured one from the Crystallography Open Database", "before_relaxation": {"space_group": "Fm-3m", "cell": {"a": 8.108}, "sites": [["Ba", "8c", 0.25, 0.25, 0.25], ["Mg", "4a", 0, 0, 0], ["W", "4b", 0.5, 0.5, 0.5], ["O", "24e", 0.262, 0, 0]]}}, "measured": ["Measured at an unlisted temperature: a = 8.108 Å (Day et al., Journal of Solid State Chemistry, 2011; COD 1563080). The relaxed volume is 0.1% smaller. In the measured cell, the relaxed fractional coordinates put every atom within 0.01 Å of its measured place."], "notes_on_the_results": {"notes": ["Relaxed Ba₂MgWO₆: space group Fm-3m, 10 atoms in the primitive cell, 13.31 Å³ per atom, 7.22 g/cm³", "Neighbours: Ba has 12 O at 2.87 Å [BaO₁₂ cuboctahedron]. Mg has 6 O at 2.11 Å [MgO₆ octahedron]. W has 6 O at 1.94 Å [WO₆ octahedron]. O has 1 W at 1.94 Å, 1 Mg at 2.11 Å and 4 Ba at 2.87 Å. The shortest Ba–Mg distance is 3.51 Å and Ba–W 3.51 Å.", "Formation energy: −3.000 eV per atom, from bcc Ba (space group Im-3m), hcp Mg (space group P6_3/mmc), bcc W (space group Im-3m) and O₂ molecules.", "Magnetism: no moments survive from a start with parallel spins.", "Band gap (vdW-DF3-opt2): 2.89 eV, indirect, from Γ to X. The least direct gap is 2.94 eV, at X."]}, "run_times": {"this_calculation": ["VASP, vdW-DF3-opt2 single point, 2 runs (10 atoms): 56 s (4×4×4 k-mesh, spin-polarised, light settings) and 57 s (6×6×6 k-mesh) on 16 vCPUs (AMD EPYC).", "The learned potential PET-OMat, finite-difference Hessian to precondition DFT's relaxation (10 atoms): 9 s on 4 vCPUs (AMD EPYC).", "VASP, vdW-DF3-opt2 relaxation (10 atoms, 4×4×4 k-mesh, 3 steps): 1.8 min on 16 vCPUs (Intel Xeon).", "VASP, vdW-DF3-opt2 single point with band energies (10 atoms, 4×4×4 k-mesh, bands at 50 k-points): 71 s on 16 vCPUs (AMD EPYC).", "Together these used 78 vCPU-minutes."]}}